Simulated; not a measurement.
{"formula": "NiOsF6", "space_group": "R-3", "property": "effective masses", "method": {"name": "r²SCAN+U without spin–orbit coupling or phonons, as the bare bands' conductivity masses, averaged over each edge's carriers at 300 K", "program": "The DFT code and BoltzTraP2 26.3.1"}, "notes": ["A carrier's mass is the harmonic mean over directions.", "The distance to the next band is the least at one k-point, among the states within 0.1 eV of the edge.", "The masses are averaged over magnetic domains.", "Spin–orbit coupling on its heavy atoms can change the masses markedly.", "The moments are held in their order, which a real crystal may have lost at 300 K. Another order, even of nearly the same energy, can halve or double a heavy mass.", "Values are capped at 50 mₑ. A heavier mass is only rough, and the interpolation's noise can make it far too light.", "These masses can depend strongly on the U, and with the same U two codes differed by a quarter in one of our tests. Real carriers in such a crystal may hop as small polarons, which are left out.", "The remaining notes are on the crystal's structure and ground state.", "The magnetic orders were compared without spin–orbit coupling, which is strong on Os, and can change which is lowest.", "r²SCAN+U can choose the wrong magnetic order, or give one to a crystal that really has none."], "caution": "Some of these results are doubtful; see the notes after them.", "structure": {"cell": {"a": 4.963, "c": 13.821}, "sites": [["Ni", "3a", 0, 0, 0], ["Os", "3b", 0, 0, 0.5], ["F", "18f", 0.0073, 0.3584, 0.2496]], "relaxed_in": "r²SCAN+U (U = 2.4 eV on Ni)", "starting_structure": "a calculated one, made by putting other elements into a structure from the Materials Project or the Crystallography Open Database and relaxing it with the learned potential PET-OMat"}, "values": {"electron_mass_mₑ": 16, "electron_masses_by_direction_mₑ": {"in the ab plane": 12, "along c": "over 50"}, "electron_density_of_states_mass_mₑ": 14, "effective_density_of_conduction_states_at_300_K_per_cm3": 1.4e+21, "distance_to_the_next_conduction_band_of_its_spin_eV": 0.01, "hole_mass_mₑ": 11, "hole_masses_by_direction_mₑ": {"in the ab plane": 12, "along c": 9.4}, "hole_density_of_states_mass_mₑ": 17, "effective_density_of_valence_states_at_300_K_per_cm3": 1.7e+21, "distance_to_the_next_valence_band_of_its_spin_eV": 0.5}, "ground_state": {"method": "r²SCAN+U", "program": "dft", "energy_above_hull_meV_per_atom": 8, "magnetic_order": "antiferromagnetic"}, "notes_on_the_results": {"notes": ["Electrons: 11.6 mₑ in the ab plane and 51 along c, with a harmonic mean of 15.7. Their density-of-states mass, with all bands and valleys, is 14.4 mₑ. At the edge's own wavevector, the next band of its spin lies 0.11 eV higher. Among the states within 0.1 eV of the edge, that vertical distance falls to about 0.01 eV.", "The gap of these bands, 0.69 eV, is well under HSE06's, 2.25, but HSE06 can overstate the gaps of such compounds, so either may be the nearer.", "The magnetic cell is twice as large as the crystal's primitive cell. That folds the bands, so the next band can be the same one, brought from another wavevector.", "The remaining notes are on the crystal's structure and ground state.", "In its magnetic order, a distortion strains the crystal by up to 0.9% and shifts atoms by up to 0.03 Å, which is averaged out in the structure that is given.", "The crystal has moments on Os, which has no U, and in our tests on such compounds the gap in r²SCAN+U was typically a third of HSE06's."], "on_the_method": {"known_error": "We have no test on magnets or on bands as narrow as its electrons' and holes', whose masses depend strongly on the functional and the U, and whose real carriers often hop as small polarons."}}, "run_times": {"this_property": ["r²SCAN+U single point with band energies, 4 runs (16 atoms, 256 k-points, spin-polarised): from 31 s (bands at 300 k-points) to 43 s (bands at 320 k-points) on 16 vCPUs (AMD EPYC), summing to 2.5 min.", "BoltzTraP2, band interpolation and Boltzmann transport (16 atoms, 6 bands, 401 irreducible k-points): 5 s on 4 vCPUs (AMD EPYC).", "Together these used 40 vCPU-minutes."]}}